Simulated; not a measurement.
{"formula": "InN", "space_group": "P6_3mc", "property": "core-level shift in X-ray photoemission", "of": {"line": "In 3d", "reference": "indium, in space group 139"}, "method": {"name": "r²SCAN without spin–orbit coupling, with a core electron taken out of one atom in a supercell of 72 atoms, and the valence electrons relaxed (ΔSCF). Our own script subtracts the reference crystal's result", "program": "VASP 6.6.1", "known_error": "In our tests on 31 lines of mostly covalent crystals with a gap and no oxygen or halogen, it missed the measured shifts by 0.3 eV on average, usually too high, and by about 0.9 in diamond, AlN and ZnS, while in ionic oxides most shifts were about 1 eV too high."}, "notes": ["Counted from the valence band's top, as the known error's measurements of such crystals are too, a shift tells as much of that top as of the atom's charge. Counted from the Fermi level, as most spectra are, the line would lie higher by up to that top's real distance from the conduction band. The top is r²SCAN's, whose error differs between kinds of state, so a small shift between two crystals with unlike tops may be the functional's.", "A positive shift is a higher binding energy than the reference's. The initial-state part is from the level's depth in the ground state, and the screening part is positive where the hole is screened less well than in the reference. Satellites, vibrations and surfaces are left out.", "The level's depth is from the crystal's own cell, and the screening part from two runs of the supercell with the same settings, with the hole and without. There the hole's atom is a species of its own, and the others may have softer PAW files.", "The reference was calculated at its measured structure."], "caution": "Some of these results are doubtful; see the notes after them.", "values": {"binding_energy_from_the_valence_band_top_eV": 442.74, "binding_energy_shift_eV": -1.16, "initial_state_part_eV": -1.98, "screening_part_eV": 0.82, "counted_from": "the valence band's top", "reference_counted_from": "the Fermi level"}, "structure": {"cell": {"a": 3.548, "c": 5.722}, "sites": [["In", "2b", "1/3", "2/3", 0], ["N", "2b", "1/3", "2/3", 0.3794]], "relaxed_in": "r²SCAN", "starting_structure": "a measured one from the Crystallography Open Database"}, "ground_state": {"method": "r²SCAN", "program": "our DFT code", "energy_above_hull_meV_per_atom": 0, "magnetic_order": "none"}, "notes_on_the_results": {"notes": ["The permittivity couldn't be calculated, so the supercell is left charged, with no correction for that. The energies may be too low by 0.1 to 0.3 eV.", "The remaining notes are on the crystal's structure and ground state.", "In r²SCAN, a gap as narrow as this crystal's is often half the real one, or less."]}, "run_times": {"this_property": ["VASP, r²SCAN ground state with its core levels, 2 runs: 31 s (4 atoms, 4,332 k-points) and 42 s (1 atom, 20×20×20 k-mesh) on 16 vCPUs (AMD EPYC).", "VASP, r²SCAN ΔSCF core-level binding energy from a ground state and a core-hole run, 2 runs: 2.9 min (72 atoms, 2×2×2 k-mesh) and 4.8 min (27 atoms, 75 k-points) on 16 vCPUs (AMD EPYC).", "Together these used 2.4 vCPU-hours.", "Its runs, timed or not, include those on its reference."]}}